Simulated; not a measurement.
{"formula": "Nb3NiRu2", "space_group": "Cmmm", "property": "optical response and colour of a metal", "method": {"name": "r²SCAN", "program": "dft", "known_error": "In our tests on 21 metals, its reflectance near 633 nm missed the measured one by 4 percentage points in the median, but by 19 to 28 in copper, TiN and AuAl₂, and in an earlier test by 38 in VN."}, "notes": ["The spectrum is that of independent particles, without local fields or spin–orbit coupling. The free electrons' damping isn't calculated, but taken as 0.1 eV. The transitions between bands are smeared by 0.1 eV, and their lifetimes, which would smooth peaks and dips, are left out.", "A reflectance is a flat surface's at normal incidence, and the colour is that of its mirror reflection in daylight. They and ε are means over polarisations. The film is free-standing and has that mean ε, and the sunlight is AM1.5G. The sphere is far smaller than the wavelength, and a value for a range is a mean over photon energy. The dip is the lowest clear local minimum from 390 to 750 nm, and its place is only rough.", "The lowest plasmon is taken as the first energy at which ε₁ rises through zero with an ε₂ under 2, or under 5 if that zero is sharp. The strongest peak of energy loss can lie far higher. Over 8 eV ε₁ often grazes zero, so the plasmon can be many eV wide, and another zero could have counted. Its energy hasn't been tested against measurement."], "values": {"unscreened_plasma_energy_of_free_electrons_eV": 2.82, "least_unscreened_plasma_energy_over_polarisations_eV": 2.13, "polarisation_of_plasmon_and_onset": "along a", "lowest_plasmon_eV": 14.12, "interband_onset_eV": null, "reflectance_percent": {"450 nm": 57, "550 nm": 56, "633 nm": 57, "650 nm": 58}, "permittivity_at_633_nm": {"ε1": 6.3, "ε2": 30}, "dip_in_reflectance": {"wavelength_nm": 490, "reflectance_percent": 56}, "interband_ε2": {"0.5 eV": 102, "0.75 eV": 71, "1 eV": 54, "1.25 eV": 43, "1.5 eV": 36, "2 eV": 30, "3 eV": 28, "5 eV": 16}, "colour_CIELAB": {"L*": 80, "a*": 1, "b*": 0, "C*": 1}, "sunlight_absorbed_by_an_opaque_piece_percent": 39, "daylight_through_a_10_nm_film_percent": 15, "width_of_hyperbolic_range_eV": 0.0, "absorption_of_a_small_sphere_in_water_um2_per_um3": {"400 to 700 nm": 8.3, "700 to 1350 nm": 3.5}, "mean_interband_ε2_from_800_to_2500_nm": 58}, "structure": {"cell": {"a": 4.329, "b": 13.334, "c": 6.36}, "sites": [["Nb", "4k", 0, 0, 0.2579], ["Nb", "8n", 0, 0.3226, 0.2336], ["Ni", "4i", 0, 0.1375, 0], ["Ru", "2b", 0.5, 0, 0], ["Ru", "2c", 0.5, 0, 0.5], ["Ru", "4j", 0, 0.1663, 0.5]], "relaxed_in": "r²SCAN", "starting_structure": "a calculated one from the Alexandria database"}, "ground_state": {"method": "r²SCAN", "program": "dft", "energy_above_hull_meV_per_atom": 83, "magnetic_order": "none"}, "notes_on_the_results": {"notes": ["The free electrons' plasma energy is 2.82 eV (3.6 along a, 2.1 along b and 2.5 along c). The plasmon is given for light polarised along a, where the crystal conducts best. That polarisation's ε₁ first rises through zero at 1.27 eV, but with an ε₂ of 42 that is too damped to count as a plasmon. The lowest zero that is sharp, or has little loss, is the plasmon at 14.12 eV.", "For light polarised along a, the ε₂ of the transitions between bands is already over 1 at 0.3 eV, the lowest energy that is looked at, so no onset is given. A clear window, in which it stays under 1 just above the plasmon, is looked for only where the plasmon lies under 5 eV.", "At 633 nm, depending on the polarisation, it reflects 58% along a, 59% along b and 55% along c, a contrast of 4 points.", "The absorption of a small sphere of it in water has no strong, clear peak between 0.5 and 5 eV, but rises to 31 μm² per μm³ by 5 eV. The sphere's plasmon needs ε₁ near −3.5 and a small ε₂.", "From 0.3 eV, the lowest energy that is looked at, to 1.27 eV, ε₁ is negative for one polarisation and positive for another, and that is the widest of several such stretches. But to count as hyperbolic it has to be larger in size than ε₂ in both, and no such range is 0.05 eV wide. Within that stretch it comes nearest at 0.64 eV, where ε is −29 + 83i along a, 33 + 81i along b and 12 + 94i along c."]}, "run_times": {"this_property": ["r²SCAN single point with independent-particle optics (12 atoms, 320 k-points, 80-point k-mesh for the optics, 206 bands, k·p interpolation between the k-points): 3.9 min on 4 vCPUs (Intel Xeon)."]}}